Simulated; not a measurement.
{"formula": "ZnBe2Se3", "space_group": "Cc", "property": "point defect", "of": {"defect": "interstitial H"}, "method": {"name": "DD-RSH-CAM supercell at one k-point, with the atoms held where r²SCAN left them after a search in PBEsol, and corrected for its size", "program": "VASP 6.6.1, with our DFT code for the band gap and the permittivities, and pydefect 0.10.1 for the correction", "known_error": "Hydrogen's levels were 0.13 eV from measured ones on average in eight semiconductors, though in wide gaps it came out deep where a shallow state is also seen."}, "notes": ["Charges from +1 to −1 were calculated, in a supercell of 48 atoms whose images lie 9.9 Å apart. There, at one mean-value k-point, away from Γ, VASP relaxed eleven defect structures with PBEsol, and then, with r²SCAN, the best at each charge that the defect held. A relaxation stops, often at its first step in the second functional, once it is predicted to gain under 4 meV more in the first or 8 meV in the second, and that gain is counted. One that runs out of steps may have up to 50 meV left. The size correction (after Kumagai and Oba) uses a static permittivity of 8.2 to 8.3 by axis.", "VASP then ran DD-RSH-CAM on four of the defect's structures and on the perfect cell, with the atoms held. Those are the states that were stable in r²SCAN or might become so, and the hybrid hasn't tested any other charge. The valence-band top is the perfect cell's highest level, moved by r²SCAN's step from its k-point to the true top, and the gap of 4.0 eV is DD-RSH-CAM's by our DFT code. DD-RSH-CAM's share of exact exchange falls from 100% at short range to 17% at long range, which is the inverse of the crystal's electronic permittivity, and is half way between at 0.4 Å.", "Only its likeliest places were calculated, so a lower one may have been missed. Only the nearest neighbours are listed, so longer bonds may be left out.", "The remaining notes are on the crystal's structure and ground state.", "The gap in r²SCAN is typically 20 to 30% too narrow, by our tests."], "structure": {"cell": {"a": 6.517, "b": 11.322, "c": 6.505, "beta": 109.1}, "sites": [["Zn", "4a", 0, 0.0863, 0], ["Be", "4a", -0.0002, 0.4167, 0.0014], ["Be", "4a", 0.002, 0.2543, 0.502], ["Se", "4a", 0.1047, 0.4183, 0.3682], ["Se", "4a", 0.1349, 0.2621, 0.8701], ["Se", "4a", 0.1394, 0.0951, 0.3934]], "relaxed_in": "r²SCAN", "starting_structure": "a calculated one from the Alexandria database"}, "values": {"host_band_gap_eV": 3.98, "stable_charges": [1, -1], "transition_levels": [{"charges": "+1/-1", "above_valence_band_eV": 1.92, "below_conduction_band_eV": 2.06}]}, "ground_state": {"method": "r²SCAN", "program": "our DFT code", "energy_above_hull_meV_per_atom": 14, "magnetic_order": "none"}, "notes_on_the_results": {"notes": ["As the Fermi level rises through the gap, the defect's charge goes from +1 to −1. (+1/−1) lies 1.92 eV above the valence-band top and 2.06 eV below the conduction-band bottom. It takes more than one electron at once (negative U), and there the charge 0 lies 0.57 eV higher.", "Counting from the valence-band top, the study from r²SCAN's energies, in HSE06's gap of 3.5 eV, has (+1/−1) at 1.57 eV. That puts (+1/−1) 1.97 eV below HSE06's conduction-band bottom.", "At a charge of +1, it has 1 Se at 1.50 Å. At a charge of −1, it has 1 Be at 1.39 Å and 1 Zn at 1.86 Å, and one Be atom has moved 0.9 Å towards it."]}, "run_times": {"this_property": ["Our DFT code, r²SCAN DFPT permittivity and Born charges with their ground state (12 atoms, 36 k-points, further k-points of its own for the field's response): 7.1 min on 4 vCPUs (AMD EPYC 7R43).", "Our DFT code, RPA@r²SCAN dielectric matrix at one q-point with its ground state (12 atoms, 3 k-points, 946 empty bands, 150 eV screening cutoff): 17 s on 16 vCPUs (AMD EPYC).", "Our DFT code, DD-RSH-CAM single point (12 atoms, 3×3×3 k-mesh): 67 s on 16 vCPUs (Intel Xeon).", "Our DFT code, DD-RSH-CAM's screened stand-in single point with band energies (12 atoms, 3×3×3 k-mesh, bands at 3 k-points): 43 s on 16 vCPUs (AMD EPYC).", "Our DFT code, r²SCAN single point (12 atoms, 36 k-points): 9 s on 4 vCPUs (Intel Xeon 6975P-C).", "Our DFT code, HSE06 single point with band energies (12 atoms, 3×3×3 k-mesh, bands at 3 k-points): 64 s on 16 vCPUs (Intel Xeon Platinum 8488C).", "Our DFT code, r²SCAN single point with band energies (12 atoms, 100 k-points, bands at 4 k-points): 15 s on 4 vCPUs (AMD EPYC 9R14).", "Our DFT code, r²SCAN DFPT Γ-point phonons, permittivity and Born charges with their ground state (12 atoms, 36 k-points, further k-points of its own for the field's response): 31 s on 16 vCPUs (AMD EPYC).", "pydefect, finite-size charge corrections, 20 runs: 1 to 3 s each on 4 vCPUs, summing to 39 s.", "Its runs, timed or not, include those on the perfect crystal, and the semilocal search for the defect's structures."]}}